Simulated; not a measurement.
{"formula": "MnAlGe", "space_group": "Cm", "property": "magnetic ordering temperature, exchange couplings and magnons", "method": {"name": "r²SCAN linear response, with a classical Monte Carlo", "program": "The DFT code and UppASD 6.0.2"}, "notes": ["The spins are turned slightly, with all the electrons free to relax, and the energy is mapped on E = −Σ J e·e over pairs of unit vectors, so a positive J favours parallel spins.", "The model leaves out anisotropy, which can hold a collinear order against a small gain.", "The Curie–Weiss temperature is much rougher than an ordering temperature, and can have the wrong sign where couplings compete.", "A coupling's neighbours are the number of such pairs that an atom of its first site has, on average.", "The remaining notes are on the crystal's structure and ground state.", "The crystal's structure is within 0.1 Å of space group Imm2.", "r²SCAN can give a metal moments that are too large, or that the real one lacks, and can choose the wrong order."], "caution": "Some of these results are doubtful; see the notes after them.", "structure": {"cell": {"a": 8.858, "b": 3.008, "c": 3.466, "beta": 112.6}, "sites": [["Mn", "2a", 0, 0, 0], ["Al", "2a", 0.3338, 0, 0.3321], ["Ge", "2a", 0.659, 0, 0.6604]], "relaxed_in": "r²SCAN", "starting_structure": "a guess, made by putting other elements into another crystal's structure, and relaxing or resizing it with learned potentials"}, "values": {"neel_temperature_K": null, "mean_field_temperature_K": null, "curie_weiss_temperature_K": -433, "model_keeps_the_order": false, "magnon_bandwidth_meV": null, "mean_spins_with_what_they_induce_μB": {"Mn": 2.44}, "chief_couplings": [{"pair": "Mn–Mn", "distance_Å": 3.01, "neighbours": 2, "spins": "parallel", "J_meV": 73.4}, {"pair": "Mn–Mn", "distance_Å": 3.47, "neighbours": 2, "spins": "opposed", "J_meV": 28.3}, {"pair": "Mn–Mn", "distance_Å": 4.59, "neighbours": 4, "spins": "opposed", "J_meV": -34.7}, {"pair": "Mn–Mn", "distance_Å": 4.68, "neighbours": 4, "spins": "parallel", "J_meV": -20.9}, {"pair": "Mn–Mn", "distance_Å": 6.02, "neighbours": 2, "spins": "parallel", "J_meV": -8.5}, {"pair": "Mn–Mn", "distance_Å": 6.94, "neighbours": 2, "spins": "parallel", "J_meV": -12.5}, {"pair": "Mn–Mn", "distance_Å": 6.94, "neighbours": 4, "spins": "opposed", "J_meV": -2.9}]}, "ground_state": {"method": "r²SCAN", "program": "dft", "energy_above_hull_meV_per_atom": 146, "magnetic_order": "antiferromagnetic", "kind_of_order_is_decided_in_this_method": null}, "notes_on_the_results": {"notes": ["In this calculation it is a metal.", "All of one atom's couplings add up to: Mn +174 meV. In such a sum each counts as positive where it favours this order. The model fades them out between 12 and 24 Å, and each sum is of the faded ones, though the chief couplings are given whole. Couplings that aren't listed change these sums markedly. In the model, parallel spins lie 143 meV per spin above this order, with the structure held.", "Cooled in UppASD, the model ends in another collinear order, 76 meV per spin below this order. That gain is 46.7% of the cooled state's energy. In that state the Mn–Mn pairs at 4.68 Å that are parallel in this order have a mean cosine of −1.00, and the Mn–Mn pairs at 8.03 Å that are parallel in this order have a mean cosine of −1.00.", "In a classical Monte Carlo (UppASD) the cooled state orders at 973 K, against 1260 K in mean field. Since that state isn't the collinear order that was calculated, neither of its temperatures is given as a value. Couplings from small turns may not hold so far from the calculated order, so they suggest only that turning some spins would lower it.", "The response is on a k-mesh of 1,152 points, with a smearing of 0.1 eV.", "A metal's distant couplings converge slowly. In our test on 142 metals of up to 16 atoms, by the force theorem, a k-mesh 1.5 times as fine, with the couplings faded out by 36 Å, changed the mean-field temperature by a median 1%. It changed those stiffnesses and magnon speeds that we would give as values by a median 3%, and one in ten by over 14%, and it reversed the order's stability against small turns in 9 of the metals.", "The remaining notes are on the crystal's structure and ground state.", "Whether the kind of order is decided isn't given, since it didn't pass our checks.", "The crystal's relaxation began in space group I4mm with 3 atoms in the primitive cell, and didn't keep that symmetry.", "Another structure of this formula, a measured one (COD 9008318) in space group P4/nmm, lies 126 meV per atom below the crystal."]}, "run_times": {"this_property": ["r²SCAN single point (6 atoms, 189 k-points, spin-polarised, light settings): 10 s on 4 vCPUs (AMD EPYC).", "r²SCAN single point with exchange couplings (6 atoms, 1,152 k-points, spin-polarised): 5.3 min on 16 vCPUs (Intel Xeon).", "UppASD, classical Heisenberg Monte Carlo temperature scan with the model's ground state (2 spins and 1,358 couplings per cell, supercells of some thousands of spins): 9.0 min on 4 vCPUs (AMD EPYC).", "Together these used 2.0 vCPU-hours."]}}